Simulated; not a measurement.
{"material": "amorphous Si₆₈Y₂₀Al₁₂ oxynitride with 60% N", "nominal_atomic_percent": {"Al": 4.97, "N": 35.16, "O": 23.44, "Si": 28.15, "Y": 8.28}, "how_its_cells_were_made": "The learned potential PET-MAD-S 1.6 cooled 6 melts of about 100 atoms (starting temperature 3800 to 4100 K) at 84 to 91 K/ps, with its pressure corrected to DFT's, to 45% of their starting temperature, and then to 300 K in a few ps. VASP, in r²SCAN+rVV10 without spin, then relaxed each glass's atoms and volume at 0 K. Springs kept the hot anions from pairing. So fast a quench leaves more disorder than a real glass has, and the composition may really crystallise or unmix.", "cell": "Number 1 of 6. One cell's values scatter about the glass's.", "atoms_in_the_cell": {"Al": 5, "N": 35, "O": 23, "Si": 28, "Y": 8}, "structure": {"method": "A learned potential's quench, last relaxed in r²SCAN+rVV10 by our DFT code.", "cubic_cell_side_angstrom": 10.666, "positions_angstrom": {"Al": [[3.89, 5.99, 8.81], [1.86, 1.65, 1.99], [3.16, 8.84, 5.54], [9.16, 7.96, 7.47], [10.21, 5.41, 3.49]], "N": [[1.07, 9.7, 9.19], [9.3, 9.41, 3.21], [8.21, 7.55, 1.3], [5.43, 7.62, 0.54], [9.21, 8.18, 9.35], [8.71, 9.58, 6.62], [4.91, 1.09, 6.23], [0.2, 7.54, 0.47], [6.41, 3.45, 5.52], [2.95, 10.48, 4.63], [2.54, 2.36, 7.18], [8.38, 3.14, 8.9], [2.53, 3.39, 1.82], [1.36, 9.17, 2.43], [4.03, 2.17, 10.6], [1.1, 6.29, 2.81], [9.76, 3.58, 3.34], [3.65, 4.95, 10.3], [0.13, 1.1, 2.45], [9.09, 4.38, 6.63], [10.62, 2.11, 7.76], [4.51, 2.37, 3.7], [3.59, 8.05, 9.0], [7.8, 1.52, 6.86], [8.84, 6.51, 3.85], [3.23, 4.86, 4.34], [5.27, 2.58, 8.13], [3.47, 0.24, 8.64], [8.98, 2.57, 0.81], [2.79, 7.14, 5.16], [1.73, 2.39, 4.13], [6.58, 1.5, 10.38], [6.73, 8.37, 3.1], [7.22, 2.11, 3.04], [6.4, 3.96, 10.53]], "O": [[5.01, 8.83, 5.49], [5.62, 0.01, 3.88], [4.07, 8.8, 2.99], [0.57, 5.29, 5.05], [8.65, 0.27, 9.24], [2.85, 7.56, 0.97], [6.9, 9.89, 0.7], [5.42, 6.33, 5.67], [2.25, 9.4, 6.87], [1.82, 0.95, 0.3], [1.56, 3.2, 9.73], [6.11, 4.61, 3.09], [8.91, 5.56, 10.3], [5.65, 6.22, 8.68], [6.63, 10.02, 8.5], [4.04, 9.97, 0.3], [10.06, 1.34, 4.98], [7.71, 6.95, 7.11], [10.4, 6.88, 6.93], [0.97, 4.66, 7.62], [3.5, 5.48, 7.19], [3.26, 0.57, 2.27], [10.12, 10.07, 0.59]], "Si": [[1.33, 3.15, 8.04], [5.41, 8.99, 3.91], [6.72, 8.31, 1.3], [3.26, 0.63, 10.27], [7.75, 2.89, 10.39], [8.05, 0.0, 7.66], [8.49, 7.9, 3.0], [10.51, 10.08, 2.23], [3.97, 8.3, 0.03], [1.92, 6.03, 4.26], [2.99, 3.37, 3.53], [9.26, 7.05, 0.03], [10.6, 8.91, 10.09], [2.53, 9.38, 8.48], [9.07, 2.83, 7.43], [3.93, 1.57, 7.6], [6.19, 2.25, 6.67], [1.37, 7.54, 1.68], [2.85, 3.59, 0.13], [0.1, 2.22, 3.78], [7.17, 10.65, 9.95], [10.54, 5.32, 6.61], [5.44, 2.73, 9.79], [8.62, 2.78, 2.38], [4.34, 0.89, 4.66], [2.8, 9.86, 3.01], [6.08, 3.19, 3.9], [3.88, 5.85, 5.67]], "Y": [[1.22, 0.83, 6.18], [5.26, 5.43, 1.15], [7.62, 5.24, 8.67], [7.41, 5.52, 5.24], [10.49, 1.44, 10.09], [5.47, 1.05, 1.74], [5.83, 7.93, 7.46], [8.3, 0.13, 4.67]]}}, "density": {"method": "The volume that VASP's r²SCAN+rVV10 gave after the learned potential's quench.", "known_error": "It was 4% from the measured density (root mean square) in 45 oxide glasses and dense films.", "g_per_cm3": 3.41}, "thermal_conductivity": {"method": "Calculated by the harmonic theory of Allen and Feldman, in r²SCAN+rVV10 without spin, by our plane-wave PAW DFT code. That relaxed the cell's atoms again at its volume, to 0.003 eV/Å, and found its force constants by perturbation theory, at 500 eV and Γ. They were interpolated to 4×4×4 wavevectors, with the long-ranged forces of the Born charges. A mode's diffusivity sums its couplings to the others by the heat flux, and we gave that sum's delta function a Gaussian's standard deviation of 1.6 meV, which is four spacings of the lower half of the modes. The modes have Bose–Einstein statistics, and the structure is frozen at every temperature. Anharmonicity, the long free paths of sound waves, any electrons' heat and a film's interfaces are left out.", "known_error": "It usually reads low, and it failed its check on films. For about 55 bulk oxide glasses at room temperature, it gave a median 0.8 of the measured value, and 0.65 to 1.1 for eight in ten. About a quarter of those were measured as diffusivities, which we multiplied by our own heat capacities. For 19 oxide and nitride films the median was 0.8 too, but that range was 0.5 to 1.6, and it predicted the changes between one laboratory's films no better than assuming none. In–Zn and In–Ga–Zn oxides read 0.45 to 0.75, and no oxide of Hf or Zr could be checked. Other temperatures are nearly unchecked, and the cold values can be much lower still, as Si₃N₄'s was at 100 K.", "at_300_k_w_per_m_k": 1.0, "along_x_y_and_z_at_300_k_w_per_m_k": [1.05, 0.901, 1.05], "by_temperature_w_per_m_k": {"100 K": 0.41, "150 K": 0.625, "200 K": 0.788, "250 K": 0.91, "300 K": 1.0, "400 K": 1.12, "500 K": 1.2, "600 K": 1.24}}, "dielectric_response": {"method": "Perturbation theory in r²SCAN+rVV10 by our DFT code, on a shifted 2×2×2 mesh, with the ions' part from the harmonic modes at Γ. One soft mode can dominate that part in a cell.", "known_error": "These weren't themselves checked against measurements. In 356 oxide cells both constants were a median 2% above those of a method in VASP, whose static constant erred by about 25% against measured oxides. That one was 1.6 to 1.8 times too high for five of nine films with much La or Zr, and only 0.4 to 0.6 of the four highest measured constants, those of Nb₂O₅, SrTa₂O₆, LaLuO₃ and a bismuth borate.", "electronic_dielectric_constant": 3.73, "static_dielectric_constant": 10.1, "mean_born_charges_e": {"Al": 2.77, "N": -2.42, "O": -2.07, "Si": 3.19, "Y": 3.67}}, "run_times": ["r²SCAN+rVV10 relaxation, perturbation theory with a field and Allen–Feldman sums in our DFT code (99 atoms): 398 s on 16 vCPUs (AMD EPYC)."]}